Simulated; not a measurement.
{"formula": "BaSrAuGeSi2", "space_group": "Fmmm", "property": "Mössbauer parameters", "of": {"nucleus": "197Au"}, "method": {"name": "r²SCAN", "program": "dft", "known_error": "Those of linear gold(I) were 11 to 38% too small, and those of square-planar gold(III) up to 1.9 mm/s off, most of all where the measured one is near zero."}, "notes": ["Spin–orbit coupling is left out, which can move the gradients at and beside Au. In our tests it moved some heavy elements' by next to nothing, and Bi's in Bi₂Se₃ by over half.", "The line was fitted to shifts from −1.47 to +2.45 mm/s, so one outside that range may be further off."], "values": {"sites": {"Au": {"isomer_shift_mm_per_s": null, "quadrupole_splitting_mm_per_s": 4.05, "Vzz_1e21_V_per_m2": 35.7, "asymmetry": 0.65, "Vzz_axis": "along b"}}}, "structure": {"cell": {"a": 8.526, "b": 9.651, "c": 14.85}, "sites": [["Ba", "8f", 0.25, 0.25, 0.25], ["Sr", "8h", 0, 0.2454, 0], ["Au", "8i", 0, 0, 0.3432], ["Ge", "8i", 0, 0, 0.1619], ["Si", "16n", 0.2476, 0, 0.079]], "relaxed_in": "r²SCAN", "starting_structure": "a calculated one from the Open Quantum Materials Database"}, "ground_state": {"method": "r²SCAN", "program": "dft", "energy_above_hull_meV_per_atom": 17, "magnetic_order": "none"}, "notes_on_the_results": {"notes": ["The parameters are for atoms at rest. Velocities are for the γ ray of 77.3 keV. The splitting has the sign of eQVzz, for the ground level's tabulated quadrupole moment Q of +547 mb (Stone, IAEA, INDC(NDS)-0833, 2021).", "At Au the isomer shift comes out as +3.81 mm/s.", "By Löwdin's projections in the DFT code, Au's d orbitals hold 9.60 electrons, and dxy + dx²−y² − (dxz + dyz)/2 − dz² is −0.05, with z along the axis of Vzz. These counts move charge from anions to cations, so they compare only between sites with like neighbours, and to about 0.03 electron. A positive imbalance makes Vzz more positive, but uneven p orbitals, which aren't counted, often outweigh it.", "The isomer shift is against a source in Pt, from the density at the nucleus by a straight line that is fitted to the measured shifts of 12 sites. It misses those by nearly a fifth of their range, so the shift isn't given as a value."]}, "run_times": {"this_property": ["r²SCAN single point with electric field gradients (12 atoms, 720 k-points): 36 s on 4 vCPUs (Intel Xeon).", "r²SCAN single point with electric field gradients on a coarser k-mesh as a check (12 atoms, 288 k-points): 26 s on 4 vCPUs (Intel Xeon).", "r²SCAN single point (12 atoms, 288 k-points): 14 s on 16 vCPUs (Intel Xeon).", "Together these used 7.9 vCPU-minutes."]}}